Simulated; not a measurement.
{"formula": "SrSc4O6", "space_group": "Cmcm", "property": "plasma frequency and Fermi velocity", "method": {"name": "r²SCAN", "program": "The DFT code and BoltzTraP2 26.3.1", "known_error": "In our tests on 28 metals, its plasma frequencies missed the measured ones by 13% in the median and were mostly too high, most of all in the magnets Fe and FeSn, at 1.7 and 2.6 times the measured."}, "notes": ["BoltzTraP2 interpolated the bands from 408 irreducible k-points. The sums over the Fermi surface are at 300 K, without spin–orbit coupling. The plasma frequency is Drude's, unscreened. All electrons are taken to have one mean free path λ, which isn't calculated. Correlations that make electrons heavier are left out."], "structure": {"cell": {"a": 3.161, "b": 10.436, "c": 16.064}, "sites": [["Sr", "4c", 0, 0.1549, 0.25], ["Sc", "8f", 0, 0.0986, 0.6319], ["Sc", "8f", 0, 0.363, 0.5421], ["O", "4a", 0, 0, 0], ["O", "4c", 0, 0.8331, 0.25], ["O", "8f", 0, 0.2722, 0.0853], ["O", "8f", 0, 0.4655, 0.6531]], "relaxed_in": "r²SCAN", "starting_structure": "a calculated one from the Alexandria database"}, "values": {"plasma_frequency_eV": 2.74, "rms_fermi_velocity_1e5_m_per_s": 3.27, "resistivity_times_mean_free_path_1e-16_ohm_m2": 23.5, "lowest_plasma_frequency_eV": 1.11, "highest_plasma_frequency_eV": 3.32, "resistivity_times_mean_free_path_along_best_axis_1e-16_ohm_m2": 16.9, "resistivity_times_mean_free_path_along_worst_axis_1e-16_ohm_m2": 103}, "ground_state": {"method": "r²SCAN", "program": "dft", "energy_above_hull_meV_per_atom": 78, "magnetic_order": "none"}, "notes_on_the_results": {"notes": ["The plasma frequency is 3.32 eV along a, 3.19 along b and 1.11 along c, with a root mean square of 2.74. On their own k-mesh, these sums have 0.32 states per eV and atom at the Fermi level.", "The resistivity times λ is 16.9 × 10⁻¹⁶ Ω m² along b, 17.0 along a and 103 along c, with a harmonic mean of 23.5."]}, "run_times": {"this_property": ["r²SCAN single point with band energies, 5 runs (22 atoms, 216 k-points): from 16 s (bands at 170 k-points) to 45 s (bands at 320 k-points) on 16 vCPUs (AMD EPYC), summing to 2.6 min.", "BoltzTraP2, band interpolation and Boltzmann transport, 3 runs (22 atoms, 6 bands): from 2 s (72 irreducible k-points) to 5 s (408 irreducible k-points) on 4 vCPUs (AMD EPYC), summing to 9 s.", "Together these used 42 vCPU-minutes."]}}